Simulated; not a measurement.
{"formula": "Ti3N2S", "space_group": "P6_3/mmc", "property": "optical response and colour of a metal", "method": {"name": "r²SCAN", "program": "dft", "known_error": "In our tests on 21 metals, its reflectance near 633 nm missed the measured one by 4 percentage points in the median, but by 19 to 28 in copper, TiN and AuAl₂, and in an earlier test by 38 in VN."}, "notes": ["The spectrum is that of independent particles, without local fields or spin–orbit coupling. The free electrons' damping isn't calculated, but taken as 0.1 eV. The transitions between bands are smeared by 0.1 eV, and their lifetimes, which would smooth peaks and dips, are left out.", "A reflectance is a flat surface's at normal incidence, and the colour is that of its mirror reflection in daylight. They and ε are means over polarisations. The film is free-standing and has that mean ε, and the sunlight is AM1.5G. The sphere is far smaller than the wavelength, and a value for a range is a mean over photon energy.", "The lowest plasmon is taken as the first energy at which ε₁ rises through zero with an ε₂ under 2, or under 5 if that zero is sharp. The strongest peak of energy loss can lie far higher. Over 8 eV ε₁ often grazes zero, so the plasmon can be many eV wide, and another zero could have counted. Its energy hasn't been tested against measurement."], "structure": {"cell": {"a": 3.08, "c": 16.216}, "sites": [["Ti", "2a", 0, 0, 0], ["Ti", "4f", "1/3", "2/3", 0.1452], ["N", "4f", "1/3", "2/3", 0.5738], ["S", "2b", 0, 0, 0.25]], "relaxed_in": "r²SCAN", "starting_structure": "a calculated one from the Open Quantum Materials Database"}, "values": {"unscreened_plasma_energy_of_free_electrons_eV": 3.04, "least_unscreened_plasma_energy_over_polarisations_eV": 2.86, "polarisation_of_plasmon_and_onset": "along c", "lowest_plasmon_eV": 13.08, "interband_onset_eV": null, "reflectance_percent": {"450 nm": 57, "550 nm": 73, "633 nm": 77, "650 nm": 78}, "permittivity_at_633_nm": {"ε1": -17, "ε2": 12}, "interband_ε2": {"0.5 eV": 113, "0.75 eV": 75, "1 eV": 57, "1.25 eV": 60, "1.5 eV": 38, "2 eV": 12, "3 eV": 4.5, "5 eV": 6.6}, "plasmonic_quality_−ε1/ε2_at_633_nm": 1.4, "colour_CIELAB": {"L*": 88, "a*": 0, "b*": 13, "C*": 13}, "sunlight_absorbed_by_an_opaque_piece_percent": 29, "daylight_through_a_10_nm_film_percent": 37, "width_of_hyperbolic_range_eV": 0.0, "absorption_of_a_small_sphere_in_water_um2_per_um3": {"400 to 700 nm": 31, "700 to 1350 nm": 2.5}, "mean_interband_ε2_from_800_to_2500_nm": 65}, "ground_state": {"method": "r²SCAN", "program": "dft", "energy_above_hull_meV_per_atom": 77, "magnetic_order": "none"}, "notes_on_the_results": {"notes": ["The free electrons' plasma energy is 3.04 eV (2.9 across c and 3.4 along c). The plasmon is given for light polarised along c, where the crystal conducts best. That polarisation's ε₁ first rises through zero at 0.24 eV, but with an ε₂ of 294 that is too damped to count as a plasmon. The lowest zero that is sharp, or has little loss, is the plasmon at 13.08 eV.", "Up to 8 eV, the mean ε₂ of the transitions between bands has a local peak of 8.6 at 5.9 eV. For light polarised along c, the ε₂ of the transitions between bands is already over 1 at 0.3 eV, the lowest energy that is looked at, so no onset is given. A clear window, in which it stays under 1 just above the plasmon, is looked for only where the plasmon lies under 5 eV.", "At 633 nm, depending on the polarisation, it reflects 76% across c and 80% along c, a contrast of 4 points.", "Between 0.5 and 5 eV, a small sphere of it in water absorbs with its most prominent peak at 3.09 eV, where its cross-section for each volume is 71 μm² per μm³ and ε is −3.0 + 4.1i for the polarisation that absorbs most. The sphere's plasmon needs ε₁ near −3.5 and a small ε₂.", "From 7.16 eV to 7.45 eV, ε₁ is negative for one polarisation and positive for another, and that is the widest of several such stretches. But to count as hyperbolic it has to be larger in size than ε₂ in both, and no such range is 0.05 eV wide. Within that stretch it comes nearest at 7.28 eV, where ε is −0.49 + 7.4i across c and 1.0 + 7.8i along c."]}, "run_times": {"this_property": ["r²SCAN single point with independent-particle optics (12 atoms, 588 k-points, 129 bands, k·p interpolation between the k-points): 66 s on 4 vCPUs (AMD EPYC)."]}}